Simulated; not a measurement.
{"formula": "YSnO2N", "space_group": "P6_3cm", "property": "electric field gradients and quadrupole couplings", "method": {"name": "r²SCAN", "program": "dft", "known_error": "In our tests on 74 crystals, 83 quadrupole couplings of various elements lay typically 10% from the measured ones, and within 25% four times in five, though small ones can be far off."}, "notes": ["The gradients are for atoms at rest. Vzz is the tensor's principal value of largest size. A coupling is the size of eQVzz/h, for the isotope's tabulated quadrupole moment Q (Stone, IAEA, INDC(NDS)-0833, 2021). A site's number counts its element's sites in the structure's order.", "Spin–orbit coupling is left out, which can move the gradients at and beside Sn. In our tests it moved some heavy elements' by next to nothing, and Bi's in Bi₂Se₃ by over half.", "The remaining notes are on the crystal's structure and ground state.", "The gap in r²SCAN is typically 20 to 30% too narrow, by our tests."], "structure": {"cell": {"a": 6.196, "c": 12.369}, "sites": [["Y", "2a", 0, 0, 0], ["Y", "4b", "1/3", "2/3", 0.0381], ["Sn", "6c", 0.3335, 0, 0.2718], ["O", "6c", 0.3048, 0, 0.102], ["O", "6c", 0.3626, 0, 0.4396], ["N", "2a", 0, 0, 0.2996], ["N", "4b", "1/3", "2/3", 0.2469]], "relaxed_in": "r²SCAN", "starting_structure": "a calculated one from the Open Quantum Materials Database"}, "values": {"sites": {"Y1": {"Vzz_1e21_V_per_m2": 0.54, "asymmetry": 0.0}, "Y2": {"Vzz_1e21_V_per_m2": 5.9, "asymmetry": 0.0}, "Sn": {"Vzz_1e21_V_per_m2": 3.41, "asymmetry": 0.15}, "O1": {"Vzz_1e21_V_per_m2": 3.94, "asymmetry": 0.18, "isotope": "17O", "quadrupole_coupling_size_MHz": 2.44, "highest_NQR_line_MHz": 0.727}, "O2": {"Vzz_1e21_V_per_m2": 4.7, "asymmetry": 0.12, "isotope": "17O", "quadrupole_coupling_size_MHz": 2.91, "highest_NQR_line_MHz": 0.87}, "N1": {"Vzz_1e21_V_per_m2": -6.71, "asymmetry": 0.0, "Vzz_axis": "along c", "isotope": "14N", "quadrupole_coupling_size_MHz": 3.32, "highest_NQR_line_MHz": 2.49}, "N2": {"Vzz_1e21_V_per_m2": -6.53, "asymmetry": 0.0, "Vzz_axis": "along c", "isotope": "14N", "quadrupole_coupling_size_MHz": 3.23, "highest_NQR_line_MHz": 2.42}}}, "ground_state": {"method": "r²SCAN", "program": "dft", "energy_above_hull_meV_per_atom": 31, "magnetic_order": "none"}, "notes_on_the_results": {"notes": ["By Löwdin's projections, N1's p orbital along the axis of Vzz holds 1.65 electrons, and the two across it 1.38 each on average; N2's p orbital along the axis of Vzz holds 1.66 electrons, and the two across it 1.38 each on average. These counts move charge from anions to cations, so they compare only between sites with like neighbours, and to about 0.03 electron. In our tests such counts followed large changes of a gradient, but not always those of about 10%."]}, "run_times": {"this_property": ["r²SCAN single point with electric field gradients (30 atoms, 108 k-points): 27 s on 4 vCPUs (AMD EPYC).", "r²SCAN single point (30 atoms, 108 k-points): 39 s on 4 vCPUs (AMD EPYC).", "Together these used 4.4 vCPU-minutes."]}}